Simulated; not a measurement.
{"formula": "SmTl", "space_group": "Pm-3m", "property": "Bader charges", "method": {"name": "r²SCAN, with Bader's analysis of the density", "program": "our DFT code", "known_error": "In our tests on ten compounds of lanthanides with 4f in the core, our DFT code's charge on the lanthanide was 0.03 to 0.08 e higher than VASP's, and no other element's differed by more."}, "notes": ["A Bader charge is not an oxidation state: in a salt it's usually smaller, and in an alloy it also counts how the atoms share the space.", "Our own script averages the atoms' charges, and gives any maximum of the density on a bond between two like atoms of a non-metal or metalloid to those atoms.", "Electrons between the atoms, as in an electride, count as an atom's unless the density has a maximum there.", "The values leave out spin–orbit coupling.", "The remaining notes are on the crystal's structure and ground state.", "Sm is calculated as trivalent, with its 4f electrons held in the core, so their moment and levels are left out. Its PAW file is pslibrary's, regenerated with an added f projector that was set by agreement with VASP.", "The ground state's values with spin–orbit coupling are our DFT code's without it, plus the changes that VASP finds in r²SCAN, since our DFT code can't add it with our PAW files that hold 4f electrons in the core."], "structure": {"cell": {"a": 3.835}, "sites": [["Sm", "1a", 0, 0, 0], ["Tl", "1b", 0.5, 0.5, 0.5]], "relaxed_in": "r²SCAN", "starting_structure": "a measured one from the Crystallography Open Database"}, "values": {"mean_charges_e": {"Sm": 1.27, "Tl": -1.27}, "mean_basin_volumes_Å3": {"Sm": 22.2, "Tl": 34.1}}, "ground_state": {"method": "r²SCAN", "program": "our DFT code", "energy_above_hull_meV_per_atom": 0, "magnetic_order_without_4f_moments": "none"}, "run_times": {"this_property": ["Our DFT code, r²SCAN single point with Bader charges (2 atoms, 3,456 k-points): 6 s on 4 vCPUs (AMD EPYC)."]}}